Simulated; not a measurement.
{"defect": "Ga in place of Si", "place": "1.0 Å into the amorphous SiO₂ from interface 2, amorphous InGaZnO₄ over amorphous SiO₂", "stack": "amorphous SiO₂ on amorphous InGaZnO₄", "series": ["Ga on the Si site of amorphous SiO₂ in a stack of amorphous SiO₂ on amorphous InGaZnO₄, by its depth at interface 2, amorphous InGaZnO₄ over amorphous SiO₂"], "model": "The clean cell has 245 atoms and is 11.0 × 11.0 Å in the plane. It repeats 14 Å of amorphous InGaZnO₄ and 12 Å of amorphous SiO₂, with no vacuum. The periodic stack has 14 Å of amorphous InGaZnO₄ and 12 Å of amorphous SiO₂, with two abrupt interfaces and no hydrogen. Both glasses were melted and quenched together, with walls to keep their cations from mixing, on the learned potential NEP89, and then annealed on the learned potential PET-MAD, while a restraint kept the layers from polarising along the normal. This one was chosen from 8 that r²SCAN relaxed, by their energies, gaps, built-in fields and odd coordinations. r²SCAN aged it by keeping whichever of 644 local disturbances lowered it, and relaxed its atoms and its period at a fixed area. The disorder of so small a cell leaves a built-in field of about 0.6 V/nm in the amorphous SiO₂, in r²SCAN. It is one model of many possible local structures.", "method": "Plane-wave PAW DFT in our DFT code, with waves that fade out about a cutoff of 510 eV and end at 561, the one k-point (¼, ¼, ¼) and 0.01 eV of Gaussian smearing. The meta-GGA r²SCAN and the screened hybrid HSE06 each relaxed all the atoms, at a fixed lattice. The learned potential PET-MAD, which knows no charge, relaxed 48 starts near this site and proposed 16 forms. Rough neutral single points, and then the relaxed states' orbitals, suggested which charges could be stable with the Fermi level between about -1.1 and 4.2 eV on HSE06's scale below. No charge past ±4 was tried, nor past ±2 in a cell that differs from the clean one only by an O atom or an added H. r²SCAN relaxed the likeliest forms, and some that were built by rule, with the charge +1, 0 or −1. In each charge that it held, it also relaxed any new form among the lowest two that another learned potential found from those forms and 32 or more distortions. That search had two rounds, whose starts and forms are counted together, repeats included. The second had more and other distortions, and handed up to twice as many forms to r²SCAN. HSE06 relaxed the lowest of them and further starts, with the charge +1, 0 or −1. Each charge's lowest state was then solved again, in every functional, with a free spin and a search for lower electronic states. A charge counts only if it stays at the defect. Its periodic images are removed by this study's own solution of Komsa and Pasquarello's model, with a Gaussian charge and a fitted dipole between layers of calculated permittivity, lined up at the far atoms. As a check, HSE06 relaxed each state again in a cell of twice the area, without that search. A layer's band edges are calculated apart, in the same functional on a k-mesh, and lined up by the potential at its inner atoms. They are the bulk material's, and lack a thin layer's confinement, though a monolayer's are those of the lone sheet. A crystal's have r²SCAN's shift from spin–orbit coupling, which nothing else has, and a glass's lie in the tails of its bands. No energy has vibrations or temperature.", "known_errors": "Against 10 measured levels of dangling bonds at Si and SiC under SiO₂, HSE06 was 0.58 eV off on average (28% of the gap). That failed our check, as it did no better between like cases than predicting no change. On Si its +1/0 levels were on average 0.31 eV too low (28%), and its 0/−1 levels 0.13 eV too high (12%). On SiC those of a C adatom over a second-layer C, which may not be the measured centre, were 2.01 eV too high (62%). Against 46 measured levels of main-group defects in bulk crystals, placed in the middle of such stacks' channels, HSE06 gave a value for 43, and was 0.13 eV off on average (7% of the gap). That missed our marks, but beat predicting no change between like cases. Against 24 measured levels of transition metals placed likewise, HSE06 was 0.18 eV off on average (13% of the gap). That passed our check. Against 9 measured levels in insulators, which are less surely assigned, HSE06 gave a value for 7, and was 0.54 eV off on average (8% of the insulator's calculated gap), mostly too low. That missed our marks, but beat predicting no change between like cases. Against 36 measured valence offsets at insulators, HSE06 was 0.73 eV off on average (36% of their size), mostly too low. That missed our marks, but beat predicting no change between like cases. HSE06's isotropic hyperfine couplings were a median of 22% from 9 measured ones. That missed our marks, but beat predicting no change between like cases. This stack's HSE06 barrier for holes from amorphous InGaZnO₄ into amorphous SiO₂, as a mean over its interfaces, is 0.81 eV (51%) under one laboratory's measurement. A 4×4 k-mesh moved r²SCAN's formation energies of seven defects by up to 0.03 eV (about 1%) in a stack on Si that is 12 Å wide, and a Si vacancy's by 0.18 eV (about 5%) in one of 11 Å. The search for forms had one round unless the method says two, and it can miss a lower one, above all in a glass. After one round, a harder search put some charge over 0.1 eV lower in r²SCAN in 18 of 70 random defects, by 0.55 eV on average (19% of those formation energies) and up to 1.3. After two, a third round did so in 8 of 50 others, by 0.47 eV on average (23% of those formation energies) and up to 1.0. A state with fewer than two unpaired electrons had our DFT code's light search for lower electronic states, and its standard one lowered none of 180 such states. In 139 defects, VASP's r²SCAN levels on the same structures differed by 0.02 eV on average (0.8% of the first layer's HSE06 gap).", "notes": ["In HSE06's charge +1 the stack's own anions have bonded to each other (O90–O222), which takes two holes. A level that makes such a bond may be the stack's own, and the search reaches it beside only some defects.", "The defect may have further levels in its own layer's wider gap, since a charge whose orbital lies in the bands of amorphous InGaZnO₄ can't be kept on it here."], "conventions": "Edges, levels and orbitals count from each functional's own valence edge of amorphous InGaZnO₄, where that layer comes nearest to the defect. A formation energy has the Fermi level there, and exchanges atoms with α-Ga and Si. A solid element has its r²SCAN structure, a dense k-mesh, and no spin unless it's Cr, Mn, Fe, Co or Ni. A hybrid's energy for a metal is a doubtful zero, as the program often warned there of an unstable state, and its search lowered Co and Ni by 0.1 to 0.3 eV an atom. Atoms keep their numbers in the clean stack. The near atoms' places count from the defect's centre, with z across the layers. Each is at its periodic image nearest that, so a bond may cross the cell's edge. An IAO charge is an atom's charge in our DFT code's intrinsic atomic orbitals. A distortion includes any shift of whole layers against each other, which so small a cell can exaggerate.", "the_site_in_the_clean_stack_in_HSE06": {"atoms": [{"atom": "Si152", "bonds_angstrom": ["O 1.624", "O 1.625", "O 1.642", "O 1.652"], "bond_angles_degrees": [105.4, 106.5, 108.9, 109.9, 110.1, 115.9], "iao_charge": 1.81}]}, "band_edges_eV": {"HSE06": {"amorphous InGaZnO₄": {"valence": 0.0, "conduction": 2.62}, "amorphous SiO₂": {"valence": -1.09, "conduction": 6.38}}, "HISS": {"amorphous InGaZnO₄": {"valence": 0.0, "conduction": 3.55}, "amorphous SiO₂": {"valence": -1.25, "conduction": 7.29}}, "TASK": {"amorphous InGaZnO₄": {"valence": 0.0, "conduction": 2.47}, "amorphous SiO₂": {"valence": -1.31, "conduction": 7.19}}, "r²SCAN": {"amorphous InGaZnO₄": {"valence": 0.0, "conduction": 1.51}, "amorphous SiO₂": {"valence": -1.1, "conduction": 5.27}}}, "lowest held charges as the Fermi level rises through the gap of amorphous InGaZnO₄": {"HSE06": ["+1", "−1"], "HISS": ["+1", "−1"], "TASK": ["+1", "−1"]}, "charge_transition_levels": [{"charges": "+1/0", "eV": {"HSE06": 1.58, "HISS": 2.1, "TASK": 0.35}, "against amorphous InGaZnO₄": {"in the gap": ["HSE06", "HISS", "TASK"]}, "in_HSE06": {"both_charges_can_be_the_lowest": false, "mass_weighted_distortion_angstrom_root_u": 10.6, "note": "The two charges differ in their bonds, so the distortion and any relaxation energy include that rebonding, which may have a barrier.", "from the edges of amorphous InGaZnO₄, eV": {"over_valence": 1.58, "under_conduction": 1.04}, "from the edges of amorphous SiO₂, eV": {"over_valence": 2.67, "under_conduction": 4.8}, "eV in a cell of twice the area": 1.51}}, {"charges": "+1/−1", "eV": {"HSE06": 1.11, "HISS": 1.62, "TASK": 0.01}, "against amorphous InGaZnO₄": {"in the gap": ["HSE06", "HISS", "TASK"]}, "in_HSE06": {"both_charges_can_be_the_lowest": true, "mass_weighted_distortion_angstrom_root_u": 16.7, "note": "The two charges differ in their bonds, so the distortion and any relaxation energy include that rebonding, which may have a barrier.", "from the edges of amorphous InGaZnO₄, eV": {"over_valence": 1.11, "under_conduction": 1.51}, "from the edges of amorphous SiO₂, eV": {"over_valence": 2.2, "under_conduction": 5.27}, "eV in a cell of twice the area": 1.06}}, {"charges": "0/−1", "eV": {"HSE06": 0.64, "HISS": 1.14, "TASK": -0.33}, "against amorphous InGaZnO₄": {"in the gap": ["HSE06", "HISS"], "under the valence edge": ["TASK"]}, "in_HSE06": {"both_charges_can_be_the_lowest": false, "note": "The two charges differ in their bonds, so the distortion and any relaxation energy include that rebonding, which may have a barrier.", "from the edges of amorphous InGaZnO₄, eV": {"over_valence": 0.64, "under_conduction": 1.98}, "from the edges of amorphous SiO₂, eV": {"over_valence": 1.73, "under_conduction": 5.74}, "at the fixed atoms of charge 0": {"vertical_level_eV": 2.47, "relaxation_energy_eV": 1.83}, "eV in a cell of twice the area": 0.61}}], "U = E(q+1) + E(q−1) − 2E(q), in eV, by q": {"0": {"HSE06": -0.94, "HISS": -0.96, "TASK": -0.68}}, "charge_states": [{"charge": "+1", "formation_energy_eV": {"HSE06": 3.62, "HISS": 3.33}, "in_HSE06": {"net_spin_moment_mu_B": 0, "atoms": [{"atom": "Ga246", "bonds_angstrom": {"O99": 1.799, "O118": 1.816, "O217": 1.84, "O222": 1.968}, "bond_angles_degrees": [86.5, 98.7, 107.8, 111.3, 115.7, 128.1], "iao_charge": 1.22}, {"atom": "Ga17", "bonds_angstrom": {"O108": 1.815, "O189": 1.816, "O140": 1.827, "O114": 1.872}, "bond_angles_degrees": [95.9, 98.5, 113.7, 113.9, 114.3, 117.6], "iao_charge": 1.06, "iao_charge_in_the_clean_stack": 1.08}, {"atom": "O181", "bonds_angstrom": {"Zn57": 1.924, "Ga2": 1.937, "Zn55": 1.937, "Zn59": 2.183}, "bond_angles_degrees": [89.6, 94.9, 111.6, 113.3, 116.1, 125.3], "iao_charge": -1.17, "iao_charge_in_the_clean_stack": -1.08}, {"atom": "In39", "bonds_angstrom": {"O117": 2.037, "O180": 2.043, "O92": 2.056, "O228": 2.062}, "bond_angles_degrees": [80.7, 104.5, 109.4, 111.8, 115.4, 128.9], "iao_charge": 1.29, "iao_charge_in_the_clean_stack": 1.26}, {"atom": "O90", "bonds_angstrom": {"O222": 1.443, "Si155": 1.693}, "bond_angles_degrees": [132.6], "iao_charge": -0.48, "iao_charge_in_the_clean_stack": -0.99}, {"atom": "Zn59", "bonds_angstrom": {"O119": 1.932, "O95": 1.953, "O117": 2.003, "O181": 2.183}, "bond_angles_degrees": [81.3, 93.8, 103.4, 109.1, 120.9, 129.4], "iao_charge": 1.51, "iao_charge_in_the_clean_stack": 1.54}, {"atom": "O222", "bonds_angstrom": {"O90": 1.443, "Ga246": 1.968, "In29": 2.372}, "bond_angles_degrees": [102.8, 105.9, 112.7], "iao_charge": -0.44, "iao_charge_in_the_clean_stack": -0.99}], "new_bonds_angstrom": {"Zn55–O189": 2.19, "Zn59–O181": 2.18, "O90–O222": 1.44, "O99–Ga246": 1.8, "O118–Ga246": 1.82, "O217–Ga246": 1.84, "O222–Ga246": 1.97}, "broken_bonds_angstrom": {"Ga17–O181": 2.99, "In39–O90": 3.65, "Zn59–O90": 3.47, "Zn59–O222": 2.62}, "largest_move_of_a_host_atom_angstrom": {"within 5 Å": 1.45, "beyond": 0.63}, "included_correction_for_periodic_images_eV": -0.05, "near_atoms_angstrom": {"Ga246": [0.01, 0.05, -0.05], "O118": [0.65, -1.61, -0.45], "O99": [-1.78, 0.21, -0.04], "O217": [0.82, 1.67, -0.33], "O222": [0.64, 0.18, 1.8], "O90": [2.02, -0.23, 1.7], "Si153": [0.74, -2.91, 0.48], "Si160": [0.52, 2.81, -1.44], "Si154": [-2.98, 1.11, -0.58], "O213": [-0.15, -2.78, 1.82], "O132": [3.25, 0.12, -0.83], "O126": [-0.41, 2.14, -2.57], "Si155": [3.31, 0.31, 0.75], "In29": [-0.4, -1.39, 3.24], "O71": [-2.88, 2.67, -0.11], "O93": [-3.28, 0.92, -2.16], "O95": [-1.64, 2.18, 3.15], "Zn59": [0.14, 1.77, 3.83], "O228": [3.82, 1.83, 1.09], "O119": [0.54, 0.05, 4.61], "In39": [2.66, 3.36, 1.84], "O117": [1.85, 2.8, 3.62], "O180": [1.62, 4.8, 0.82], "O181": [-0.05, 3.08, 5.56], "Zn55": [-1.92, 3.34, 5.13], "O92": [3.97, 4.93, 2.06], "Zn57": [1.09, 4.46, 4.84], "Ga2": [0.63, 2.39, 7.23], "O140": [0.07, -4.58, 6.71], "O189": [-2.27, 4.39, 7.02], "O108": [0.44, 3.85, 8.3], "Ga17": [-0.73, 5.09, 7.67], "O114": [-0.94, -4.92, 9.25]}}, "change of HSE06's formation energy in a cell of twice the area, eV": 0.09}, {"charge": "0", "formation_energy_eV": {"HSE06": 5.2, "HISS": 5.43}, "in_HSE06": {"net_spin_moment_mu_B": 1, "atoms": [{"atom": "Ga246", "bonds_angstrom": {"O99": 1.809, "O217": 1.815, "O118": 1.828, "O222": 1.921}, "bond_angles_degrees": [98.8, 100.2, 100.6, 108.3, 113.4, 129.2], "iao_charge": 1.22}, {"atom": "O222", "bonds_angstrom": {"Ga246": 1.921, "Zn59": 2.013, "In29": 2.208}, "bond_angles_degrees": [95.0, 125.6, 139.4], "iao_charge": -0.59, "iao_charge_in_the_clean_stack": -0.99}, {"atom": "Zn59", "bonds_angstrom": {"O119": 1.957, "O95": 1.997, "O222": 2.013, "O117": 2.013}, "bond_angles_degrees": [87.8, 92.8, 107.2, 116.9, 118.1, 131.2], "iao_charge": 1.53, "iao_charge_in_the_clean_stack": 1.54}, {"atom": "O90", "bonds_angstrom": {"Si155": 1.623, "In39": 2.285}, "bond_angles_degrees": [95.0], "iao_charge": -0.85, "iao_charge_in_the_clean_stack": -0.99}], "new_bonds_angstrom": {"O99–Ga246": 1.81, "O118–Ga246": 1.83, "O217–Ga246": 1.82, "O222–Ga246": 1.92}, "broken_bonds_angstrom": {"Zn59–O90": 2.64}, "largest_move_of_a_host_atom_angstrom": {"within 5 Å": 0.55, "beyond": 0.26}, "hirshfeld_spins": {"O222": 0.71, "O90": 0.2}, "hyperfine_couplings_MHz": [{"atom": "O222", "isotope": "O-17", "isotropic": -64.4, "principal_values": [-298.8, 52.4, 53.1]}, {"atom": "O90", "isotope": "O-17", "isotropic": -92.3, "principal_values": [-161.3, -58.1, -57.5]}, {"atom": "In29", "isotope": "In-115", "isotropic": -84.9, "principal_values": [-88.1, -84.9, -81.6]}, {"atom": "Ga246", "isotope": "Ga-69", "isotropic": -50.3, "principal_values": [-52.5, -49.5, -48.7]}], "localised_orbitals": [{"eV": 1.93, "spin": "down", "filling": 0.0, "share_on_the_near_atoms": 0.91, "largest_shares": {"O222": 0.66, "O90": 0.17}}], "included_correction_for_periodic_images_eV": 0.0, "near_atoms_angstrom": {"Ga246": [0.0, 0.0, 0.0], "O99": [-1.78, -0.05, -0.32], "O217": [0.61, 1.66, -0.41], "O118": [0.82, -1.62, -0.22], "O222": [-0.05, 0.12, 1.92], "O90": [2.12, 0.88, 1.59], "Si153": [0.78, -3.0, 0.59], "Si154": [-2.93, 0.98, -0.68], "Si160": [0.42, 2.8, -1.5], "O132": [3.3, 0.22, -0.84], "O213": [-0.23, -2.95, 1.85], "O126": [-0.51, 2.2, -2.68], "Si155": [3.45, 0.48, 0.74], "In29": [-0.51, -1.54, 3.29], "Zn59": [0.27, 1.47, 3.37], "O71": [-2.73, 2.51, -0.11], "O93": [-3.3, 0.94, -2.27], "O95": [-1.59, 2.19, 3.24], "In39": [2.67, 3.09, 1.78], "O119": [0.56, -0.02, 4.6], "O117": [1.77, 2.78, 3.66]}}, "change of HSE06's formation energy in a cell of twice the area, eV": 0.02}, {"charge": "−1", "formation_energy_eV": {"HSE06": 5.84, "HISS": 6.57, "r²SCAN": 4.96}, "in_HSE06": {"net_spin_moment_mu_B": 0, "atoms": [{"atom": "Ga246", "bonds_angstrom": {"O99": 1.814, "O217": 1.835, "O222": 1.835, "O118": 1.849}, "bond_angles_degrees": [103.0, 104.9, 105.5, 107.7, 113.5, 121.0], "iao_charge": 1.19}], "new_bonds_angstrom": {"O99–Ga246": 1.81, "O118–Ga246": 1.85, "O217–Ga246": 1.83, "O222–Ga246": 1.83}, "largest_move_of_a_host_atom_angstrom": {"within 5 Å": 0.36, "beyond": 0.18}, "included_correction_for_periodic_images_eV": 0.07, "near_atoms_angstrom": {"Ga246": [-0.2, -0.17, 0.12], "O217": [0.53, 1.42, -0.44], "O118": [0.72, -1.76, -0.08], "O99": [-1.87, -0.21, -0.57], "O222": [-0.44, -0.07, 1.94], "O90": [2.17, 1.06, 1.63], "Si160": [0.39, 2.61, -1.46], "Si154": [-2.97, 0.9, -0.79], "Si153": [0.7, -3.17, 0.67], "Zn59": [0.48, 1.25, 3.04], "O132": [3.29, 0.32, -0.81], "O126": [-0.57, 2.16, -2.67], "Si155": [3.45, 0.58, 0.77], "O71": [-2.69, 2.39, -0.15], "In29": [-0.63, -1.61, 3.23], "O213": [-0.41, -3.24, 1.87], "O93": [-3.39, 0.95, -2.37]}}, "change of HSE06's formation energy in a cell of twice the area, eV": -0.01, "higher_forms_without_the_electronic_search": {"r²SCAN": [{"eV_higher": 1.17, "net_spin_moment_mu_B": 0, "new_bonds_angstrom": {"Ga8–O118": 1.94, "Zn51–O103": 1.94, "O90–Ga246": 2.01, "O99–Ga246": 1.85, "O217–Ga246": 1.82, "O222–Ga246": 1.79}, "broken_bonds_angstrom": {"Zn44–O89": 2.56, "Zn51–O201": 2.65, "Zn59–O90": 3.04}}]}}], "to_add_to_HSE06's_formation_energies_eV": {"with Si from amorphous SiO₂ that is in equilibrium with the element O": -8.58}, "charges_tried_and_not_held": {"r²SCAN": {"0": "the charge or a change of bonds went elsewhere in the stack"}}, "agreement_of_the_functionals": {"formation_energies_of_one_sign": "3 of 3"}, "run_times": ["r²SCAN relaxation in our DFT code, 14 runs (245 atoms): 102 to 2,026 s each on 16 vCPUs (AMD EPYC, Intel Xeon).", "search of the defect's forms with the learned potential PET-MAD, 2 runs (245 atoms): 237 to 257 s each on 16 vCPUs (AMD EPYC).", "r²SCAN single point with a search for lower states in our DFT code, 2 runs (245 atoms): 126 to 328 s each on 16 vCPUs (AMD EPYC, Intel Xeon).", "r²SCAN rough single points on the proposed forms in our DFT code, 2 runs (245 atoms): 187 s each on 16 vCPUs (AMD EPYC, Intel Xeon).", "relaxations with a learned potential, and not DFT, 2 runs (245 atoms): 9 to 13 s each on one shared H100.", "HSE06 relaxation in our DFT code (245 atoms): 22 s on one H200.", "HSE06 single point with a search for lower states in our DFT code (245 atoms): 39 s on one H200.", "HSE06 relaxation in our DFT code, 2 runs (245 atoms): 412 to 1,666 s each on 16 vCPUs (AMD EPYC).", "HSE06 relaxation in our DFT code, 2 runs (245 atoms): 1,241 to 3,394 s each on 32 vCPUs (AMD EPYC, Intel Xeon).", "HSE06 single point with a search for lower states in our DFT code, 4 runs (245 atoms): 673 to 1,132 s each on 32 vCPUs (AMD EPYC, Intel Xeon).", "HISS single point with a search for lower states in our DFT code, 3 runs (245 atoms): 703 to 949 s each on 32 vCPUs (AMD EPYC).", "HISS single point with a search for lower states in our DFT code (245 atoms): 61 s on one H200.", "TASK single point with a search for lower states in our DFT code, 4 runs (245 atoms): 119 to 213 s each on 16 vCPUs (AMD EPYC).", "HSE06 relaxation in our DFT code, 4 runs (490 atoms): 27 to 96 s each on one H100."]}